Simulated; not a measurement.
{"material": "amorphous Sr₀.₈Hf₀.₂O₁.₂ on 4H-SiC", "family": "amorphous insulators on GaN and silicon carbide", "design": {"channel": "4H-SiC", "host": "Sr", "guest": "Hf", "share": 0.2, "nitrogen": 0}, "what": "one periodic stack of amorphous Sr₀.₈Hf₀.₂O₁.₂ and 4H-SiC(0001), with two interfaces", "formula": "Hf8Sr32C120H24O60Si120", "method": "Quenched from the melt with the learned potential PET-MAD, and partly relaxed in r²SCAN with the channel's inner planes held. The barriers use this stack's line-up, HSE06 edges for the channel, and dielectric-dependent PBE0 edges for the vibrating glass. The channel is two mirrored halves, whose backs are capped with hydrogen and face each other across a gap.", "check_against_measurements": {"summary": "Barriers for holes were compared with 18 photoemission values from three groups, mostly of simple oxides on GaN. A change of insulator within one group's values was 0.63 eV off, against 1.03 eV for predicting no change, but among the metal oxides alone it was hardly better than predicting no change. Barriers for electrons failed the same check (1.6 eV off, no better than no change), and oxynitrides, the interface's own dipole and the other properties are unchecked.", "properties": {"barrier for holes": {"bar": "missed, with an error in a change of 0.63 eV, where 0.5 was allowed and predicting no change gives 1.03", "least_change_taken_as_resolved": "0.65 eV"}}, "failed": {"barrier for electrons": "an error in a change of 1.63 eV, against a bar of 0.50 and 1.60 for predicting no change"}}, "known_limit": "Against 12 measured cases on GaN and SiC, ten of this method's conduction edges were within about 0.8 eV, as often high as low. MgO's was about 3 eV too low, and that of an oxide of Al and Ti 1.5 eV too high. So a change in the barrier for electrons between insulators was no better than predicting none.", "caveats": ["By our own rule, a cell is partly crystallised if its cations' strongest Bragg peak is over half a perfect crystal's. Glassy ones have 0.15 to 0.4 of it, and some lie between.", "The hybrid's gaps of these glasses can miss those of real films by about 2 eV either way. Silica's is 9.9 eV against a measured 8.9 (Afanas'ev and Stesmans, 2000), and MgO's barriers on GaN are 2.3 eV for holes and 0.1 for electrons, against a measured 1.2 and 2.8 (Supardan and colleagues, 2019)."], "quench_ps": 13.8, "partly_crystallised": false, "strongest_bragg_peak_of_the_cations": 0.326, "barriers_ev": {"electrons": -0.573, "holes": 2.251}, "r2scan_gap_at_one_k_point_ev": 1.53, "largest_force_left_ev_angstrom": 0.096, "structure_from_learned_potential": {"lattice_angstrom": [[9.228, 5.328, 0.0], [-9.228, 5.328, 0.0], [0.0, 0.0, 48.643]], "sites_fractional": [["Si", 0.9959, 0.4941, 0.5645], ["Si", 0.1684, 0.8384, 0.5644], ["Si", 0.0013, 0.0038, 0.5534], ["Si", 0.1632, 0.335, 0.5629], ["Si", 0.3318, 0.668, 0.5651], ["Si", 0.3325, 0.1661, 0.5654], ["Si", 0.5003, 0.5021, 0.5651], ["Si", 0.6722, 0.8332, 0.5651], ["Si", 0.4988, 0.0002, 0.5637], ["Si", 0.6646, 0.3313, 0.5636], ["Si", 0.832, 0.6634, 0.5644], ["Si", 0.8302, 0.1687, 0.5637], ["C", 0.1634, 0.667, 0.5518], ["C", 0.3331, 0.0014, 0.5506], ["C", 0.1696, 0.1704, 0.5499], ["C", 0.3324, 0.5011, 0.5512], ["C", 0.5026, 0.8334, 0.5518], ["C", 0.4979, 0.3331, 0.5514], ["C", 0.6679, 0.6667, 0.5509], ["C", 0.8328, 0.003, 0.5503], ["C", 0.6651, 0.1657, 0.55], ["C", 0.8325, 0.4986, 0.5508], ["C", 0.9991, 0.8339, 0.5504], ["C", 0.9967, 0.3314, 0.5498], ["Si", 0.1663, 0.6667, 0.5125], ["Si", 0.3339, 0.0004, 0.512], ["Si", 0.1687, 0.1685, 0.5107], ["Si", 0.3335, 0.5009, 0.5123], ["Si", 0.5001, 0.8327, 0.5125], ["Si", 0.4997, 0.3332, 0.5124], ["Si", 0.666, 0.6659, 0.5122], ["Si", 0.8318, 0.0004, 0.5108], ["Si", 0.6663, 0.1668, 0.5117], ["Si", 0.8328, 0.4994, 0.5121], ["Si", 0.9997, 0.832, 0.5109], ["Si", 0.9992, 0.3336, 0.5115], ["C", 0.1667, 0.5, 0.4988], ["C", 0.3333, 0.8333, 0.4988], ["C", 0.1667, 1.0, 0.4988], ["C", 0.3333, 0.3333, 0.4988], ["C", 0.5, 0.6667, 0.4988], ["C", 0.5, 0.1667, 0.4988], ["C", 0.6667, 0.5, 0.4988], ["C", 0.8333, 0.8333, 0.4988], ["C", 0.6667, 1.0, 0.4988], ["C", 0.8333, 0.3333, 0.4988], ["C", 0.0, 0.6667, 0.4988], ["C", 0.0, 0.1667, 0.4988], ["Si", 0.1667, 0.5, 0.4598], ["Si", 0.3333, 0.8333, 0.4598], ["Si", 0.1667, 1.0, 0.4598], ["Si", 0.3333, 0.3333, 0.4598], ["Si", 0.5, 0.6667, 0.4598], ["Si", 0.5, 0.1667, 0.4598], ["Si", 0.6667, 0.5, 0.4598], ["Si", 0.8333, 0.8333, 0.4598], ["Si", 0.6667, 1.0, 0.4598], ["Si", 0.8333, 0.3333, 0.4598], ["Si", 0.0, 0.6667, 0.4598], ["Si", 0.0, 0.1667, 0.4598], ["C", 0.1667, 0.6667, 0.4469], ["C", 0.3333, 0.0, 0.4469], ["C", 0.1667, 0.1667, 0.4469], ["C", 0.3333, 0.5, 0.4469], ["C", 0.5, 0.8333, 0.4469], ["C", 0.5, 0.3333, 0.4469], ["C", 0.6667, 0.6667, 0.4469], ["C", 0.8333, 0.0, 0.4469], ["C", 0.6667, 0.1667, 0.4469], ["C", 0.8333, 0.5, 0.4469], ["C", 0.0, 0.8333, 0.4469], ["C", 0.0, 0.3333, 0.4469], ["Si", 0.1667, 0.6667, 0.4081], ["Si", 0.3333, 0.0, 0.4081], ["Si", 0.1667, 0.1667, 0.4081], ["Si", 0.3333, 0.5, 0.4081], ["Si", 0.5, 0.8333, 0.4081], ["Si", 0.5, 0.3333, 0.4081], ["Si", 0.6667, 0.6667, 0.4081], ["Si", 0.8333, 0.0, 0.4081], ["Si", 0.6667, 0.1667, 0.4081], ["Si", 0.8333, 0.5, 0.4081], ["Si", 0.0, 0.8333, 0.4081], ["Si", 0.0, 0.3333, 0.4081], ["C", 1.0, 0.5, 0.3953], ["C", 0.1667, 0.8333, 0.3953], ["C", 0.0, 0.0, 0.3953], ["C", 0.1667, 0.3333, 0.3953], ["C", 0.3333, 0.6667, 0.3953], ["C", 0.3333, 0.1667, 0.3953], ["C", 0.5, 0.5, 0.3953], ["C", 0.6667, 0.8333, 0.3953], ["C", 0.5, 1.0, 0.3953], ["C", 0.6667, 0.3333, 0.3953], ["C", 0.8333, 0.6667, 0.3953], ["C", 0.8333, 0.1667, 0.3953], ["Si", 1.0, 0.5, 0.3563], ["Si", 0.1667, 0.8333, 0.3563], ["Si", 0.0, 0.0, 0.3563], ["Si", 0.1667, 0.3333, 0.3563], ["Si", 0.3333, 0.6667, 0.3563], ["Si", 0.3333, 0.1667, 0.3563], ["Si", 0.5, 0.5, 0.3563], ["Si", 0.6667, 0.8333, 0.3563], ["Si", 0.5, 1.0, 0.3563], ["Si", 0.6667, 0.3333, 0.3563], ["Si", 0.8333, 0.6667, 0.3563], ["Si", 0.8333, 0.1667, 0.3563], ["C", 0.1667, 0.6667, 0.3434], ["C", 0.3333, 0.0, 0.3434], ["C", 0.1667, 0.1667, 0.3434], ["C", 0.3333, 0.5, 0.3434], ["C", 0.5, 0.8333, 0.3434], ["C", 0.5, 0.3333, 0.3434], ["C", 0.6667, 0.6667, 0.3434], ["C", 0.8333, 0.0, 0.3434], ["C", 0.6667, 0.1667, 0.3434], ["C", 0.8333, 0.5, 0.3434], ["C", 0.0, 0.8333, 0.3434], ["C", 0.0, 0.3333, 0.3434], ["H", 0.1667, 0.6667, 0.3214], ["H", 0.3333, 0.0, 0.3214], ["H", 0.1667, 0.1667, 0.3214], ["H", 0.3333, 0.5, 0.3214], ["H", 0.5, 0.8333, 0.3214], ["H", 0.5, 0.3333, 0.3214], ["H", 0.6667, 0.6667, 0.3214], ["H", 0.8333, 0.0, 0.3214], ["H", 0.6667, 0.1667, 0.3214], ["H", 0.8333, 0.5, 0.3214], ["H", 0.0, 0.8333, 0.3214], ["H", 0.0, 0.3333, 0.3214], ["Si", 0.0057, 0.5018, 0.9998], ["Si", 0.1653, 0.8318, 0.0002], ["Si", 0.9986, 0.9957, 0.9993], ["Si", 0.1637, 0.3296, 0.9985], ["Si", 0.3353, 0.6701, 0.9975], ["Si", 0.3306, 0.1642, 0.01], ["Si", 0.4909, 0.494, 0.9984], ["Si", 0.6671, 0.8384, 0.9974], ["Si", 0.5016, 0.009, 0.998], ["Si", 0.6666, 0.3342, 0.9994], ["Si", 0.8364, 0.6664, 0.9981], ["Si", 0.8341, 0.1758, 0.9983], ["C", 0.1702, 0.6694, 0.0129], ["C", 0.332, 0.9978, 0.0139], ["C", 0.1631, 0.164, 0.0133], ["C", 0.33, 0.4998, 0.0119], ["C", 0.5009, 0.8383, 0.0112], ["C", 0.4985, 0.333, 0.0136], ["C", 0.6646, 0.6652, 0.0103], ["C", 0.8348, 0.0036, 0.0114], ["C", 0.6663, 0.1694, 0.0129], ["C", 0.8347, 0.5007, 0.0122], ["C", 0.9987, 0.8318, 0.013], ["C", 0.0019, 0.3341, 0.0131], ["Si", 0.1674, 0.6667, 0.0514], ["Si", 0.3334, 0.9983, 0.0528], ["Si", 0.1646, 0.1663, 0.0527], ["Si", 0.3325, 0.5009, 0.0509], ["Si", 0.5006, 0.8343, 0.0506], ["Si", 0.501, 0.3346, 0.0527], ["Si", 0.6662, 0.6668, 0.0504], ["Si", 0.833, 0.0004, 0.0507], ["Si", 0.6673, 0.1669, 0.0513], ["Si", 0.8339, 0.5002, 0.0511], ["Si", 0.9988, 0.8322, 0.0516], ["Si", 0.0004, 0.3337, 0.0514], ["C", 0.1667, 0.5, 0.0646], ["C", 0.3333, 0.8333, 0.0646], ["C", 0.1667, 1.0, 0.0646], ["C", 0.3333, 0.3333, 0.0646], ["C", 0.5, 0.6667, 0.0646], ["C", 0.5, 0.1667, 0.0646], ["C", 0.6667, 0.5, 0.0646], ["C", 0.8333, 0.8333, 0.0646], ["C", 0.6667, 1.0, 0.0646], ["C", 0.8333, 0.3333, 0.0646], ["C", 0.0, 0.6667, 0.0646], ["C", 0.0, 0.1667, 0.0646], ["Si", 0.1667, 0.5, 0.1035], ["Si", 0.3333, 0.8333, 0.1035], ["Si", 0.1667, 1.0, 0.1035], ["Si", 0.3333, 0.3333, 0.1035], ["Si", 0.5, 0.6667, 0.1035], ["Si", 0.5, 0.1667, 0.1035], ["Si", 0.6667, 0.5, 0.1035], ["Si", 0.8333, 0.8333, 0.1035], ["Si", 0.6667, 1.0, 0.1035], ["Si", 0.8333, 0.3333, 0.1035], ["Si", 0.0, 0.6667, 0.1035], ["Si", 0.0, 0.1667, 0.1035], ["C", 0.1667, 0.6667, 0.1165], ["C", 0.3333, 0.0, 0.1165], ["C", 0.1667, 0.1667, 0.1165], ["C", 0.3333, 0.5, 0.1165], ["C", 0.5, 0.8333, 0.1165], ["C", 0.5, 0.3333, 0.1165], ["C", 0.6667, 0.6667, 0.1165], ["C", 0.8333, 0.0, 0.1165], ["C", 0.6667, 0.1667, 0.1165], ["C", 0.8333, 0.5, 0.1165], ["C", 0.0, 0.8333, 0.1165], ["C", 0.0, 0.3333, 0.1165], ["Si", 0.1667, 0.6667, 0.1553], ["Si", 0.3333, 0.0, 0.1553], ["Si", 0.1667, 0.1667, 0.1553], ["Si", 0.3333, 0.5, 0.1553], ["Si", 0.5, 0.8333, 0.1553], ["Si", 0.5, 0.3333, 0.1553], ["Si", 0.6667, 0.6667, 0.1553], ["Si", 0.8333, 0.0, 0.1553], ["Si", 0.6667, 0.1667, 0.1553], ["Si", 0.8333, 0.5, 0.1553], ["Si", 0.0, 0.8333, 0.1553], ["Si", 0.0, 0.3333, 0.1553], ["C", 1.0, 0.5, 0.1681], ["C", 0.1667, 0.8333, 0.1681], ["C", 0.0, 0.0, 0.1681], ["C", 0.1667, 0.3333, 0.1681], ["C", 0.3333, 0.6667, 0.1681], ["C", 0.3333, 0.1667, 0.1681], ["C", 0.5, 0.5, 0.1681], ["C", 0.6667, 0.8333, 0.1681], ["C", 0.5, 1.0, 0.1681], ["C", 0.6667, 0.3333, 0.1681], ["C", 0.8333, 0.6667, 0.1681], ["C", 0.8333, 0.1667, 0.1681], ["Si", 1.0, 0.5, 0.207], ["Si", 0.1667, 0.8333, 0.207], ["Si", 0.0, 0.0, 0.207], ["Si", 0.1667, 0.3333, 0.207], ["Si", 0.3333, 0.6667, 0.207], ["Si", 0.3333, 0.1667, 0.207], ["Si", 0.5, 0.5, 0.207], ["Si", 0.6667, 0.8333, 0.207], ["Si", 0.5, 1.0, 0.207], ["Si", 0.6667, 0.3333, 0.207], ["Si", 0.8333, 0.6667, 0.207], ["Si", 0.8333, 0.1667, 0.207], ["C", 0.1667, 0.6667, 0.22], ["C", 0.3333, 0.0, 0.22], ["C", 0.1667, 0.1667, 0.22], ["C", 0.3333, 0.5, 0.22], ["C", 0.5, 0.8333, 0.22], ["C", 0.5, 0.3333, 0.22], ["C", 0.6667, 0.6667, 0.22], ["C", 0.8333, 0.0, 0.22], ["C", 0.6667, 0.1667, 0.22], ["C", 0.8333, 0.5, 0.22], ["C", 0.0, 0.8333, 0.22], ["C", 0.0, 0.3333, 0.22], ["H", 0.1667, 0.6667, 0.242], ["H", 0.3333, 0.0, 0.242], ["H", 0.1667, 0.1667, 0.242], ["H", 0.3333, 0.5, 0.242], ["H", 0.5, 0.8333, 0.242], ["H", 0.5, 0.3333, 0.242], ["H", 0.6667, 0.6667, 0.242], ["H", 0.8333, 0.0, 0.242], ["H", 0.6667, 0.1667, 0.242], ["H", 0.8333, 0.5, 0.242], ["H", 0.0, 0.8333, 0.242], ["H", 0.0, 0.3333, 0.242], ["O", 0.2113, 0.0162, 0.9199], ["O", 0.4701, 0.4633, 0.9657], ["Sr", 0.7571, 0.6788, 0.8732], ["O", 0.5399, 0.2462, 0.6476], ["O", 0.4397, 0.6772, 0.7201], ["O", 0.9837, 0.7, 0.8566], ["O", 0.8545, 0.6754, 0.964], ["O", 0.4366, 0.2124, 0.7828], ["Sr", 0.6141, 0.1675, 0.8056], ["Sr", 0.6847, 0.5041, 0.6301], ["O", 0.99, 0.469, 0.5977], ["O", 0.4993, 0.0098, 0.5971], ["Sr", 0.4248, 0.3665, 0.8166], ["Sr", 0.1701, 0.4748, 0.9376], ["Sr", 0.684, 0.8666, 0.8048], ["Sr", 0.8552, 0.0408, 0.9376], ["Hf", 0.0777, 0.6199, 0.8798], ["O", 0.0208, 0.5068, 0.967], ["O", 0.6646, 0.4758, 0.9025], ["O", 0.0755, 0.7049, 0.9154], ["O", 0.7228, 0.4879, 0.6844], ["O", 0.4818, 0.4348, 0.7218], ["Sr", 0.644, 0.6431, 0.9386], ["O", 0.304, 0.4697, 0.7808], ["O", 0.8328, 0.1956, 0.9656], ["Sr", 0.4156, 0.8824, 0.7308], ["Sr", 0.2786, 0.4486, 0.6935], ["O", 0.0535, 0.4471, 0.8232], ["Hf", 0.0005, 0.3015, 0.6266], ["O", 0.8244, 0.2708, 0.6482], ["O", 0.0593, 0.8406, 0.6565], ["O", 0.2053, 0.1556, 0.8381], ["O", 0.4068, 0.9515, 0.8288], ["O", 0.529, 0.1707, 0.7113], ["Hf", 0.0351, 0.8548, 0.9377], ["O", 0.1458, 0.3203, 0.5958], ["O", 0.4847, 0.0324, 0.9658], ["O", 0.9173, 0.508, 0.7634], ["Sr", 0.9624, 0.9119, 0.6162], ["Sr", 0.3143, 0.0146, 0.6366], ["Sr", 0.1335, 0.6604, 0.6252], ["Sr", 0.8376, 0.4555, 0.9362], ["O", 0.6648, 0.3222, 0.5969], ["Sr", 0.0404, 0.3541, 0.7679], ["O", 0.9631, 0.4152, 0.8926], ["O", 0.1169, 0.953, 0.7566], ["Hf", 0.0457, 0.733, 0.7534], ["O", 0.8738, 0.1069, 0.7888], ["O", 0.0077, 0.9881, 0.9657], ["O", 0.5038, 0.5456, 0.6599], ["Sr", 0.7192, 0.1173, 0.6876], ["O", 0.8486, 0.6703, 0.5973], ["O", 0.1689, 0.7286, 0.7245], ["O", 0.5736, 0.7721, 0.8489], ["O", 0.8794, 0.7124, 0.7291], ["Sr", 0.5185, 0.7491, 0.6298], ["O", 0.0228, 0.1404, 0.6412], ["Sr", 0.985, 0.2099, 0.8359], ["O", 0.4881, 0.0369, 0.8895], ["Sr", 0.3219, 0.3432, 0.6302], ["Sr", 0.9065, 0.5495, 0.8141], ["O", 0.1266, 0.7478, 0.792], ["O", 0.5536, 0.9878, 0.6502], ["O", 0.0919, 0.229, 0.7282], ["O", 0.1704, 0.8429, 0.967], ["Sr", 0.3014, 0.1995, 0.7414], ["Hf", 0.51, 0.9201, 0.8593], ["O", 0.4739, 0.793, 0.7746], ["Sr", 0.2219, 0.9975, 0.8027], ["O", 0.703, 0.0882, 0.8459], ["Hf", 0.5189, 0.3161, 0.6869], ["Sr", 0.0445, 0.0518, 0.6843], ["Sr", 0.4167, 0.2253, 0.9459], ["Sr", 0.6903, 0.291, 0.875], ["O", 0.3276, 0.6738, 0.5983], ["O", 0.8713, 0.836, 0.913], ["O", 0.6471, 0.6524, 0.774], ["Sr", 0.3549, 0.8641, 0.9324], ["O", 0.312, 0.1608, 0.5983], ["O", 0.6492, 0.3391, 0.9668], ["O", 0.8208, 0.1664, 0.5975], ["O", 0.7927, 0.9526, 0.702], ["Sr", 0.2375, 0.9996, 0.8721], ["Hf", 0.462, 0.6157, 0.758], ["Sr", 0.9769, 0.6458, 0.6893], ["O", 0.7064, 0.8476, 0.5977], ["O", 0.1619, 0.8542, 0.5974], ["Sr", 0.9079, 0.9834, 0.7466], ["O", 0.6571, 0.3791, 0.8313], ["O", 0.3383, 0.6732, 0.9639], ["Sr", 0.6903, 0.469, 0.7478], ["O", 0.1578, 0.3028, 0.9658], ["O", 0.2896, 0.7346, 0.8721], ["Hf", 0.6474, 0.1611, 0.6242], ["O", 0.1465, 0.4618, 0.6504], ["Sr", 0.28, 0.6712, 0.8139], ["O", 0.3032, 0.2258, 0.6787], ["O", 0.673, 0.8474, 0.964], ["O", 0.5057, 0.51, 0.5982], ["Sr", 0.6598, 0.6872, 0.6981]]}, "structure_after_r2scan": {"lattice_angstrom": [[9.228, 5.328, 0.0], [-9.228, 5.328, 0.0], [0.0, 0.0, 48.643]], "sites_fractional": [["Si", 0.9955, 0.4925, 0.5646], ["Si", 0.1683, 0.837, 0.5641], ["Si", 0.0007, 0.0026, 0.5534], ["Si", 0.1635, 0.3341, 0.5629], ["Si", 0.3319, 0.667, 0.5651], ["Si", 0.3318, 0.1638, 0.5651], ["Si", 0.4996, 0.5008, 0.5653], ["Si", 0.6715, 0.8317, 0.5651], ["Si", 0.4983, 0.9988, 0.5634], ["Si", 0.6645, 0.3296, 0.5636], ["Si", 0.8315, 0.6623, 0.5642], ["Si", 0.8309, 0.1674, 0.5633], ["C", 0.1632, 0.6655, 0.5519], ["C", 0.3329, 1.0, 0.5504], ["C", 0.1689, 0.1691, 0.55], ["C", 0.3325, 0.5002, 0.5513], ["C", 0.5022, 0.8324, 0.5518], ["C", 0.4979, 0.3322, 0.5517], ["C", 0.6669, 0.6651, 0.551], ["C", 0.8322, 0.0012, 0.5502], ["C", 0.6652, 0.1646, 0.5501], ["C", 0.8322, 0.4973, 0.551], ["C", 0.9988, 0.8329, 0.5504], ["C", 0.9973, 0.3307, 0.5499], ["Si", 0.1663, 0.6663, 0.5125], ["Si", 0.334, 0.0001, 0.5119], ["Si", 0.1684, 0.1682, 0.5106], ["Si", 0.3335, 0.5007, 0.5123], ["Si", 0.5001, 0.8323, 0.5125], ["Si", 0.4998, 0.333, 0.5125], ["Si", 0.6657, 0.6654, 0.5123], ["Si", 0.8318, 0.0001, 0.5107], ["Si", 0.6664, 0.1667, 0.5117], ["Si", 0.8326, 0.4991, 0.5121], ["Si", 0.9996, 0.8321, 0.5108], ["Si", 0.9992, 0.3336, 0.5116], ["C", 0.1667, 0.5, 0.4988], ["C", 0.3333, 0.8333, 0.4988], ["C", 0.1667, 1.0, 0.4988], ["C", 0.3333, 0.3333, 0.4988], ["C", 0.5, 0.6667, 0.4988], ["C", 0.5, 0.1667, 0.4988], ["C", 0.6667, 0.5, 0.4988], ["C", 0.8333, 0.8333, 0.4988], ["C", 0.6667, 1.0, 0.4988], ["C", 0.8333, 0.3333, 0.4988], ["C", 0.0, 0.6667, 0.4988], ["C", 0.0, 0.1667, 0.4988], ["Si", 0.1667, 0.5, 0.4598], ["Si", 0.3333, 0.8333, 0.4598], ["Si", 0.1667, 1.0, 0.4598], ["Si", 0.3333, 0.3333, 0.4598], ["Si", 0.5, 0.6667, 0.4598], ["Si", 0.5, 0.1667, 0.4598], ["Si", 0.6667, 0.5, 0.4598], ["Si", 0.8333, 0.8333, 0.4598], ["Si", 0.6667, 1.0, 0.4598], ["Si", 0.8333, 0.3333, 0.4598], ["Si", 0.0, 0.6667, 0.4598], ["Si", 0.0, 0.1667, 0.4598], ["C", 0.1667, 0.6667, 0.4469], ["C", 0.3333, 0.0, 0.4469], ["C", 0.1667, 0.1667, 0.4469], ["C", 0.3333, 0.5, 0.4469], ["C", 0.5, 0.8333, 0.4469], ["C", 0.5, 0.3333, 0.4469], ["C", 0.6667, 0.6667, 0.4469], ["C", 0.8333, 0.0, 0.4469], ["C", 0.6667, 0.1667, 0.4469], ["C", 0.8333, 0.5, 0.4469], ["C", 0.0, 0.8333, 0.4469], ["C", 0.0, 0.3333, 0.4469], ["Si", 0.1667, 0.6667, 0.4081], ["Si", 0.3333, 0.0, 0.4081], ["Si", 0.1667, 0.1667, 0.4081], ["Si", 0.3333, 0.5, 0.4081], ["Si", 0.5, 0.8333, 0.4081], ["Si", 0.5, 0.3333, 0.4081], ["Si", 0.6667, 0.6667, 0.4081], ["Si", 0.8333, 0.0, 0.4081], ["Si", 0.6667, 0.1667, 0.4081], ["Si", 0.8333, 0.5, 0.4081], ["Si", 0.0, 0.8333, 0.4081], ["Si", 0.0, 0.3333, 0.4081], ["C", 1.0, 0.5, 0.3953], ["C", 0.1667, 0.8333, 0.3953], ["C", 0.0, 0.0, 0.3953], ["C", 0.1667, 0.3333, 0.3953], ["C", 0.3333, 0.6667, 0.3953], ["C", 0.3333, 0.1667, 0.3953], ["C", 0.5, 0.5, 0.3953], ["C", 0.6667, 0.8333, 0.3953], ["C", 0.5, 1.0, 0.3953], ["C", 0.6667, 0.3333, 0.3953], ["C", 0.8333, 0.6667, 0.3953], ["C", 0.8333, 0.1667, 0.3953], ["Si", 1.0, 0.5, 0.3563], ["Si", 0.1667, 0.8333, 0.3563], ["Si", 0.0, 0.0, 0.3563], ["Si", 0.1667, 0.3333, 0.3563], ["Si", 0.3333, 0.6667, 0.3563], ["Si", 0.3333, 0.1667, 0.3563], ["Si", 0.5, 0.5, 0.3563], ["Si", 0.6667, 0.8333, 0.3563], ["Si", 0.5, 1.0, 0.3563], ["Si", 0.6667, 0.3333, 0.3563], ["Si", 0.8333, 0.6667, 0.3563], ["Si", 0.8333, 0.1667, 0.3563], ["C", 0.1667, 0.6667, 0.3434], ["C", 0.3333, 0.0, 0.3434], ["C", 0.1667, 0.1667, 0.3434], ["C", 0.3333, 0.5, 0.3434], ["C", 0.5, 0.8333, 0.3434], ["C", 0.5, 0.3333, 0.3434], ["C", 0.6667, 0.6667, 0.3434], ["C", 0.8333, 0.0, 0.3434], ["C", 0.6667, 0.1667, 0.3434], ["C", 0.8333, 0.5, 0.3434], ["C", 0.0, 0.8333, 0.3434], ["C", 0.0, 0.3333, 0.3434], ["H", 0.1667, 0.6667, 0.3214], ["H", 0.3333, 0.0, 0.3214], ["H", 0.1667, 0.1667, 0.3214], ["H", 0.3333, 0.5, 0.3214], ["H", 0.5, 0.8333, 0.3214], ["H", 0.5, 0.3333, 0.3214], ["H", 0.6667, 0.6667, 0.3214], ["H", 0.8333, 0.0, 0.3214], ["H", 0.6667, 0.1667, 0.3214], ["H", 0.8333, 0.5, 0.3214], ["H", 0.0, 0.8333, 0.3214], ["H", 0.0, 0.3333, 0.3214], ["Si", 0.0083, 0.5018, 0.0], ["Si", 0.1667, 0.832, 0.0007], ["Si", 0.9996, 0.9958, 0.9997], ["Si", 0.1636, 0.328, 0.9993], ["Si", 0.3366, 0.6699, 0.9982], ["Si", 0.3317, 0.1644, 0.0096], ["Si", 0.4903, 0.4933, 0.9985], ["Si", 0.6675, 0.8384, 0.9974], ["Si", 0.5028, 0.0101, 0.9987], ["Si", 0.6681, 0.3348, 0.0001], ["Si", 0.8391, 0.6663, 0.9984], ["Si", 0.8342, 0.1756, 0.9984], ["C", 0.1714, 0.6696, 0.0131], ["C", 0.3328, 0.9983, 0.014], ["C", 0.1641, 0.1632, 0.0136], ["C", 0.3304, 0.4993, 0.0122], ["C", 0.5021, 0.8387, 0.0113], ["C", 0.4991, 0.3333, 0.0136], ["C", 0.6657, 0.6649, 0.0098], ["C", 0.8353, 0.0035, 0.0112], ["C", 0.6676, 0.1697, 0.0132], ["C", 0.837, 0.501, 0.0123], ["C", 0.0001, 0.8321, 0.0131], ["C", 0.0019, 0.3335, 0.0133], ["Si", 0.1675, 0.6667, 0.0515], ["Si", 0.3333, 0.9985, 0.0529], ["Si", 0.165, 0.166, 0.0528], ["Si", 0.3324, 0.5007, 0.051], ["Si", 0.5008, 0.8345, 0.0506], ["Si", 0.5006, 0.3341, 0.0527], ["Si", 0.6663, 0.6666, 0.0503], ["Si", 0.8331, 0.0004, 0.0507], ["Si", 0.6675, 0.1669, 0.0515], ["Si", 0.8345, 0.5001, 0.0512], ["Si", 0.999, 0.8321, 0.0517], ["Si", 0.0003, 0.3336, 0.0515], ["C", 0.1667, 0.5, 0.0646], ["C", 0.3333, 0.8333, 0.0646], ["C", 0.1667, 1.0, 0.0646], ["C", 0.3333, 0.3333, 0.0646], ["C", 0.5, 0.6667, 0.0646], ["C", 0.5, 0.1667, 0.0646], ["C", 0.6667, 0.5, 0.0646], ["C", 0.8333, 0.8333, 0.0646], ["C", 0.6667, 1.0, 0.0646], ["C", 0.8333, 0.3333, 0.0646], ["C", 0.0, 0.6667, 0.0646], ["C", 0.0, 0.1667, 0.0646], ["Si", 0.1667, 0.5, 0.1035], ["Si", 0.3333, 0.8333, 0.1035], ["Si", 0.1667, 1.0, 0.1035], ["Si", 0.3333, 0.3333, 0.1035], ["Si", 0.5, 0.6667, 0.1035], ["Si", 0.5, 0.1667, 0.1035], ["Si", 0.6667, 0.5, 0.1035], ["Si", 0.8333, 0.8333, 0.1035], ["Si", 0.6667, 1.0, 0.1035], ["Si", 0.8333, 0.3333, 0.1035], ["Si", 0.0, 0.6667, 0.1035], ["Si", 0.0, 0.1667, 0.1035], ["C", 0.1667, 0.6667, 0.1165], ["C", 0.3333, 0.0, 0.1165], ["C", 0.1667, 0.1667, 0.1165], ["C", 0.3333, 0.5, 0.1165], ["C", 0.5, 0.8333, 0.1165], ["C", 0.5, 0.3333, 0.1165], ["C", 0.6667, 0.6667, 0.1165], ["C", 0.8333, 0.0, 0.1165], ["C", 0.6667, 0.1667, 0.1165], ["C", 0.8333, 0.5, 0.1165], ["C", 0.0, 0.8333, 0.1165], ["C", 0.0, 0.3333, 0.1165], ["Si", 0.1667, 0.6667, 0.1553], ["Si", 0.3333, 0.0, 0.1553], ["Si", 0.1667, 0.1667, 0.1553], ["Si", 0.3333, 0.5, 0.1553], ["Si", 0.5, 0.8333, 0.1553], ["Si", 0.5, 0.3333, 0.1553], ["Si", 0.6667, 0.6667, 0.1553], ["Si", 0.8333, 0.0, 0.1553], ["Si", 0.6667, 0.1667, 0.1553], ["Si", 0.8333, 0.5, 0.1553], ["Si", 0.0, 0.8333, 0.1553], ["Si", 0.0, 0.3333, 0.1553], ["C", 1.0, 0.5, 0.1681], ["C", 0.1667, 0.8333, 0.1681], ["C", 0.0, 0.0, 0.1681], ["C", 0.1667, 0.3333, 0.1681], ["C", 0.3333, 0.6667, 0.1681], ["C", 0.3333, 0.1667, 0.1681], ["C", 0.5, 0.5, 0.1681], ["C", 0.6667, 0.8333, 0.1681], ["C", 0.5, 1.0, 0.1681], ["C", 0.6667, 0.3333, 0.1681], ["C", 0.8333, 0.6667, 0.1681], ["C", 0.8333, 0.1667, 0.1681], ["Si", 1.0, 0.5, 0.207], ["Si", 0.1667, 0.8333, 0.207], ["Si", 0.0, 0.0, 0.207], ["Si", 0.1667, 0.3333, 0.207], ["Si", 0.3333, 0.6667, 0.207], ["Si", 0.3333, 0.1667, 0.207], ["Si", 0.5, 0.5, 0.207], ["Si", 0.6667, 0.8333, 0.207], ["Si", 0.5, 1.0, 0.207], ["Si", 0.6667, 0.3333, 0.207], ["Si", 0.8333, 0.6667, 0.207], ["Si", 0.8333, 0.1667, 0.207], ["C", 0.1667, 0.6667, 0.22], ["C", 0.3333, 0.0, 0.22], ["C", 0.1667, 0.1667, 0.22], ["C", 0.3333, 0.5, 0.22], ["C", 0.5, 0.8333, 0.22], ["C", 0.5, 0.3333, 0.22], ["C", 0.6667, 0.6667, 0.22], ["C", 0.8333, 0.0, 0.22], ["C", 0.6667, 0.1667, 0.22], ["C", 0.8333, 0.5, 0.22], ["C", 0.0, 0.8333, 0.22], ["C", 0.0, 0.3333, 0.22], ["H", 0.1667, 0.6667, 0.242], ["H", 0.3333, 0.0, 0.242], ["H", 0.1667, 0.1667, 0.242], ["H", 0.3333, 0.5, 0.242], ["H", 0.5, 0.8333, 0.242], ["H", 0.5, 0.3333, 0.242], ["H", 0.6667, 0.6667, 0.242], ["H", 0.8333, 0.0, 0.242], ["H", 0.6667, 0.1667, 0.242], ["H", 0.8333, 0.5, 0.242], ["H", 0.0, 0.8333, 0.242], ["H", 0.0, 0.3333, 0.242], ["O", 0.2159, 0.0238, 0.9203], ["O", 0.4666, 0.4625, 0.9656], ["Sr", 0.7554, 0.6553, 0.8754], ["O", 0.5415, 0.2394, 0.6471], ["O", 0.4368, 0.6436, 0.7227], ["O", 0.9722, 0.6609, 0.8561], ["O", 0.8621, 0.6748, 0.9643], ["O", 0.4712, 0.1766, 0.7789], ["Sr", 0.6525, 0.1322, 0.8056], ["Sr", 0.687, 0.4995, 0.6287], ["O", 0.9884, 0.4658, 0.598], ["O", 0.4979, 0.0076, 0.5968], ["Sr", 0.455, 0.3325, 0.8132], ["Sr", 0.181, 0.4713, 0.9388], ["Sr", 0.6791, 0.8033, 0.8052], ["Sr", 0.8579, 0.0408, 0.9379], ["Hf", 0.0826, 0.6091, 0.881], ["O", 0.0297, 0.508, 0.9673], ["O", 0.6533, 0.4456, 0.9047], ["O", 0.0925, 0.7179, 0.9138], ["O", 0.7317, 0.4915, 0.6814], ["O", 0.4918, 0.4248, 0.7253], ["Sr", 0.6523, 0.6419, 0.9404], ["O", 0.2992, 0.393, 0.7769], ["O", 0.8318, 0.195, 0.9656], ["Sr", 0.4065, 0.8264, 0.7398], ["Sr", 0.2737, 0.431, 0.6939], ["O", 0.0503, 0.3946, 0.8174], ["Hf", 0.0025, 0.2994, 0.6266], ["O", 0.824, 0.2559, 0.6488], ["O", 0.064, 0.837, 0.6563], ["O", 0.2191, 0.1174, 0.836], ["O", 0.4415, 0.9142, 0.8249], ["O", 0.5592, 0.195, 0.7108], ["Hf", 0.0424, 0.8583, 0.9384], ["O", 0.1485, 0.321, 0.596], ["O", 0.4878, 0.037, 0.9664], ["O", 0.9183, 0.4761, 0.7632], ["Sr", 0.9704, 0.9113, 0.6152], ["Sr", 0.3198, 0.007, 0.6354], ["Sr", 0.1338, 0.6583, 0.6248], ["Sr", 0.8421, 0.4482, 0.9378], ["O", 0.6656, 0.3175, 0.597], ["Sr", 0.0438, 0.3246, 0.7674], ["O", 0.9733, 0.4095, 0.8952], ["O", 0.1229, 0.9253, 0.7579], ["Hf", 0.0401, 0.7012, 0.7539], ["O", 0.8544, 0.0582, 0.7885], ["O", 0.0077, 0.986, 0.9659], ["O", 0.4964, 0.5124, 0.663], ["Sr", 0.7075, 0.0979, 0.6874], ["O", 0.8489, 0.6698, 0.5972], ["O", 0.1634, 0.6975, 0.7251], ["O", 0.5887, 0.7415, 0.8518], ["O", 0.8757, 0.6909, 0.7308], ["Sr", 0.5162, 0.7351, 0.6293], ["O", 0.0342, 0.1427, 0.641], ["Sr", 0.9948, 0.1636, 0.8328], ["O", 0.4882, 0.0042, 0.8885], ["Sr", 0.319, 0.3315, 0.6297], ["Sr", 0.9101, 0.5125, 0.8138], ["O", 0.137, 0.7146, 0.7913], ["O", 0.5515, 0.978, 0.6489], ["O", 0.0921, 0.1992, 0.7273], ["O", 0.1736, 0.8424, 0.9673], ["Sr", 0.3058, 0.1713, 0.7395], ["Hf", 0.5249, 0.8914, 0.8592], ["O", 0.4691, 0.7225, 0.7776], ["Sr", 0.2545, 0.9688, 0.8015], ["O", 0.722, 0.0614, 0.8499], ["Hf", 0.5268, 0.3199, 0.6843], ["Sr", 0.0439, 0.0415, 0.6834], ["Sr", 0.4331, 0.2384, 0.9438], ["Sr", 0.6989, 0.2636, 0.8763], ["O", 0.3283, 0.672, 0.5984], ["O", 0.8743, 0.828, 0.9133], ["O", 0.6265, 0.5688, 0.7812], ["Sr", 0.3636, 0.8633, 0.935], ["O", 0.3102, 0.1553, 0.5981], ["O", 0.6527, 0.3441, 0.9675], ["O", 0.8236, 0.1638, 0.5974], ["O", 0.7903, 0.9352, 0.7025], ["Sr", 0.2463, 0.9826, 0.8743], ["Hf", 0.4627, 0.5482, 0.7578], ["Sr", 0.9813, 0.6375, 0.6887], ["O", 0.7042, 0.8458, 0.5978], ["O", 0.161, 0.8508, 0.5971], ["Sr", 0.9156, 0.9611, 0.7463], ["O", 0.6699, 0.3346, 0.8315], ["O", 0.3428, 0.6728, 0.9646], ["Sr", 0.6798, 0.3978, 0.7479], ["O", 0.1544, 0.2964, 0.9667], ["O", 0.2872, 0.7038, 0.8682], ["Hf", 0.6516, 0.1541, 0.6232], ["O", 0.1458, 0.4603, 0.6509], ["Sr", 0.2809, 0.631, 0.8154], ["O", 0.3059, 0.2131, 0.6814], ["O", 0.6733, 0.8473, 0.9638], ["O", 0.5035, 0.508, 0.5987], ["Sr", 0.6633, 0.6714, 0.6999]]}, "definitions": "The barrier for holes is the channel's valence edge less the insulator's, and that for electrons is the insulator's conduction edge less the channel's. By our own rule, the glass's valence edge passes over one filled level for every 20 anions, which in oxides usually puts it 0.2 to 0.7 eV under the highest, and with nitrogen can put it further. Its conduction edge passes over up to as many empty levels that are spread over fewer than ten atoms.", "run_times": ["r²SCAN and HSE06 on the channel's crystal (8 atoms): 8 s on 16 vCPUs (Intel Xeon).", "melt, quench and vibrations of the glass with PET-MAD, 6 runs (99 atoms): 2,639 to 2,759 s each on 4 vCPUs (AMD EPYC).", "r²SCAN relaxation of the glass in the DFT code, 6 runs (99 atoms): 403 to 711 s each on 16 vCPUs (AMD EPYC).", "levels of the glass in the DFT code, once with HSE06 and twice with dielectric-dependent PBE0, 6 runs (99 atoms): 349 to 619 s each on 16 vCPUs (AMD EPYC).", "melt and quench of the insulator on the channel with PET-MAD, 10 runs (268 atoms): 705 to 1,721 s each on 16 vCPUs (AMD EPYC, Intel Xeon).", "r²SCAN relaxation of the stack in the DFT code, 10 runs (364 atoms): 323 to 505 s each on 16 vCPUs (AMD EPYC, Intel Xeon)."]}